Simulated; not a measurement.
{"film": "Mo3Si", "face": "Mo₃Si(110)", "precursor": "MoF6", "co_reactants": ["SiH4"], "about": "A calculated cycle of thermal atomic layer deposition (ALD), in growth on one face of the film itself, so it says nothing of nucleation on another material. Its values are calculated, and use a measurement only where they say so. The precursor and the process may never have been tried, and volatility wasn't calculated. * marks an adsorbed species, (g) a gas and (s) a solid. Formulas show which atoms are joined, and no multiple bonds.", "caveat": "In rev-vdW-DF2's tests of this slab with Cl, CO and an adatom, a finer k-mesh than the energies' moved an energy of adsorption by up to 0.008 eV (0.5%), a wider cell (where the site was the same) by 0.005 eV (0.3%), and more held layers by 0.05 eV (3.1%), where the percentages are of those energies' mean size.", "series": ["Thermal ALD on Mo₃Si(110) with SiH4, in which the metal's precursor changes", "Thermal ALD on Mo₃Si(110) from MoF6, in which the co-reactant changes", "Thermal ALD from MoF6 and SiH4, in which the film or its face changes"], "conditions": "MoF6 at 10 Pa for 2 s, then SiH4 at 100 Pa for 10 s, each followed by 5 s in vacuum.", "method": {"slab": "The slab was cut from the crystal at rev-vdW-DF2's lattice (a = 4.891 Å), and is 6.7 Å thick, with its lowest 44% of atoms held and Si outermost. In rev-vdW-DF2 it had the lowest surface energy of 15 endings of 5 low-index faces that aren't polar, each in its smallest cell, at chemical potentials midway between those of the film's equilibria with its two neighbouring solids.", "dft": "Plane-wave PAW DFT in our DFT code. Each adsorbed fragment and each step was calculated alone on a slab about 11 to 14 Å wide. Learned potentials proposed poses and paths, and rev-vdW-DF2 gave the structures and the adsorbates' harmonic vibrations. r²SCAN+rVV10, optB88-vdW and RPBE are single points on those. optB88-vdW is close kin to rev-vdW-DF2, so their agreement shows little. RPBE has no dispersion, and can leave a molecule unbound on those structures, which acts as a false barrier to its landing, so its kinetics means little for bulky precursors.", "network": "The steps were listed by rule: the loss of each ligand, the scissions of small fragments, chosen transfers of H and of ligands, and the ways to volatile products. A step outside that list may be faster. A metal complex or silane that any of our cycles doses is taken only in the pose in which it lands, even where a step makes it on the face. Some have a form that is lower by 0.2 to about 2 eV, so such a step can be far too slow.", "rates": "Harmonic transition-state theory, on the adsorbates' own modes less a saddle's lowest, with those under 50 cm⁻¹ raised to that, and ideal gases with their full entropy. There's no tunnelling, and equivalent paths count once. Diffusion and a molecule's landing in its adsorbed state are assumed to have no barrier. An atom joins or leaves a solid, with no barrier, as a bare adatom. On a flat face a lone one usually lies well above the solid, so the last ligand may leave more easily at a real step or island. A metal atom can also do so with one of the face's O, as at a kink, and in a further run with one halogen. Either can give etching, which may or may not be real. Where DFT's layers of a compound film's own elements, or of Al or Zn, gather into islands, atoms also pass straight between those and the solids, which can speed etching as well as growth, though a step's values are a lone adatom's. Other atoms first have to leave theirs.", "simulation": "Our own mean-field rate equations, with 15 sites a nm² and nothing fitted to measurements, ran from the clean face for up to 100 cycles. Residues can go on building up for thousands, so even a growth that isn't marked as still changing may later fall, or stop. By-products never return, one with a metal, Si or B but no C or H leaves no faster than its vapour pressure in that functional allows (where it isn't also a reactant, and the calculated solids and 100 Pa of O2 can make it up; RPBE's is often many powers of ten above the others', and can give false etching), and the face keeps its structure. In a cycle, residues stay on top and block the face, and a solid that their chemical potentials favour is only noted. The precursor was also run by itself, on the steps that all its cycles on this face share, and once more with its metal's carbides, nitrides, oxides and phosphides free to grow and one atomic layer of the film within reach. Any carbon of its own can also become graphite, with no barrier, in a third such run, and in no other. In those three its own O, and its N except on a nitride, are crowded as its other fragments are. No other solid has a surface of its own, so the model can miss the growth of an oxide that ends a real window. The cycles ended sooner only where they repeated exactly, or were very slow to integrate. Any others are marked as still changing if their deposit varied by over 5% plus 0.005 atoms a nm² in the last 30, unless they swing. A swing's mean can depend on the time steps. The metal and each calculated compound of the film's two elements can grow, with no barrier to nucleation or to mixing, though a bare metal atom reaches a compound only through its pure solid, and one atomic layer of the earlier film can react in each cycle, or in the whole of a reactant's run by itself. Many windows rest on that depth. Si or B that nothing takes up stays adsorbed, so its dose limits itself by assumption. Bare foreign adatoms that are under 1e-20 a site name no solid, unless the face also holds islands of them, or bare carbon chains.", "crowding": "A fragment's binding weakens as in DFT's layers of it, or of one with the same two or more atoms other than H, and steeply beyond the densest, which a small cell can make too sharp for a large ligand. Any other, and NH3, is raised by the layer's spreading pressure times its van der Waals footprint, and if it's volatile by at most its binding. Any attraction in DFT's layers is left out, unless single atoms gather into islands. A gas with a calculated vapour pressure counts as volatile above 1e-4 Pa, a sharp switch that can itself start or stop the growth. Only this cycle's own layers lend their curves, so another cycle on this face may crowd the same fragment differently. A molecule that may lie on top of the layer takes almost no room, so one that evaporates slowly can pile up past a layer. A metal complex's saddle is raised as its reactants are, and any other by the mean of its two sides. There are no hydrogen bonds between unlike species, so NH3 and H2O are hindered too much. In 5678 of our rev-vdW-DF2 calculations of a fragment or a saddle in a layer of another, made after this rule was chosen, the mean rise was 0.52 eV, and 0.80 eV by this rule, whose mean error was 0.50 eV (77% of the rises' mean size). 40% of those layers were of O, CO, Cl or F, and 75% on pure metals. A full layer can jam, since a step's products need their whole size in it, which can give a false lack of growth. Growth can be very sensitive to those sizes: making one residue 7% smaller cut one cycle's a hundredfold, and giving fragments that differ only in H their own sizes, in place of one, moved some onsets by over 200 K, in several functionals alike. The model also assumes that H crowds only H, that bare metal atoms crowd only each other, that a co-reactant's own O, N, halogen, Si, B, Al or Zn species crowd only each other (but for O beside a halide or oxide precursor), and that all the rest crowd each other. In DFT's layers those groups do crowd each other. The assumption stands in for a real layer's defects and for reactions on top of it, so the groups' amounts can add up to more than a real face holds. One further run has a single group."}, "checks_against_measurements": ["This model missed our pass mark against published processes (70% of each outcome right, and temperatures within 50 K, better than guessing their median and 75% in order). So did an earlier version, whose cases guided its changes. It ran at its own doses, on flat faces, and is fitted to no case, but wasn't built blind to any. Growth counted, self-limited or not, at any temperature that the paper tried, unless one foreign solid stayed favoured. The figures are rev-vdW-DF2's. Its new cases are too few for a pass. Of 6 processes that grew the metal, it grew it in 3, but all of those are just old cases with one more dose. In 6 that grew an oxide or a nitride, it grew no metal, but nothing else either. For 7 precursors, its temperatures of decomposition were a mean 219 K from the published ones (42% of the absolute temperature; +162 K with its sign), or 120 K (23%; +40 K) if their carbon can become graphite, against 85 K for guessing their median. Many of the published ones are only upper bounds, and one is disputed. On the old cases, which are no test of the changes, it grew the metal in 19 of the 24 that did (RPBE in 4, and rev-vdW-DF2 in 2 if every adsorbate crowds every other), and wrongly in 3 of the 11 that didn't. It was off by 78 K (16%; +58 K) in 18 lowest reported temperatures of growth, against 47 K for guessing, and by 267 K (50%; +255 K) in 8 of decomposition, or 126 K (24%; +37 K) with graphite, against 86 K. Temperatures outside 50 to 650 °C count as those ends, and without graphite 9 of the 15 precursors didn't decompose below 650 °C. Most of the processes that grew the metal burn the ligands of Ru, Rh or Ir, and none confirms the model's growth from a chloride, or of a silicide or an aluminide.", "Against the tabulated enthalpies of 26 whole reactions of 12 precursors (halides, carbonyls and RuO₄), for each molecule of precursor, the mean absolute error was 1.57 eV (47% of the mean size) in rev-vdW-DF2, 1.59 (47%) in r²SCAN+rVV10, 1.94 (57%) in optB88-vdW and 1.76 (52%) in RPBE. Every one was too far uphill in every method, so the methods' spread doesn't show this error. VASP repeated three of them in all but RPBE, and was a further 0.05 to 0.36 eV uphill (2% to 13% of the error). In rev-vdW-DF2, 93 differences between them of over 0.3 eV (5.1 on average) were 15% off, and 95% had the right sign. So rev-vdW-DF2 missed our pass mark (0.5 eV and 15%). For 3 that burn two precursors' ligands, the mean absolute error was 5.53 eV (8.9% of the mean size) in rev-vdW-DF2, 4.46 (7.1%) in r²SCAN+rVV10, 5.67 (9.1%) in optB88-vdW and 4.88 (7.8%) in RPBE. So rev-vdW-DF2 missed our pass mark (the same).", "Against 15 barriers of small molecules on Ru, Rh, Ir and NiAl, derived from measurements (three are those of functionals that match molecular beams, one of them RPBE), the mean absolute error was 0.41 eV (46% of the mean size) in rev-vdW-DF2, 0.50 (55%) in r²SCAN+rVV10, 0.35 (39%) in optB88-vdW and 0.16 (18%) in RPBE. On average rev-vdW-DF2 put the 7 from the gas 0.56 eV (77%) too low, the 5 splittings on the surface 0.29 eV (31%) too low and the 3 recombinations 0.28 eV (22%) too high. In rev-vdW-DF2, 29 differences between them of over 0.2 eV (0.87 on average) were 58% off, and 86% had the right sign. So rev-vdW-DF2 missed our pass mark (0.2 eV and 25%, with differences under 50% off and 85% right in sign). RPBE met it. Trends between faces are barely tested. No measured case had a halogen, a precursor or a large ligand, or was on Mo or a silicide.", "Against 9 binding energies of H, O and small molecules on Ru, Rh and Ir, derived from measurements, the mean absolute error was 0.33 eV (29% of the mean size) in rev-vdW-DF2, 0.49 (43%) in r²SCAN+rVV10, 0.33 (29%) in optB88-vdW and 0.29 (25%) in RPBE. In rev-vdW-DF2, all of them were too strong. RPBE's error is mostly that of NH₃ and two alkanes, which it binds too weakly or not at all. In rev-vdW-DF2, 7 differences between them of over 0.2 eV (0.61 on average) were 25% off, and 100% had the right sign. So rev-vdW-DF2 missed our pass mark (0.2 eV and 25%, with differences under 50% off and 85% right in sign). Trends between faces are barely tested. No measured case had a halogen, a precursor or a large ligand, or was on Mo or a compound."], "this_network": {"fragments": 27, "steps": {"with a saddle": 33, "with no saddle on their lowest proposed path": 2, "dropped, since a fragment of theirs falls apart by itself": 1}, "layers": 7}, "how_steps_are_given": "Each functional's list is the reaction energy and the barrier (electronic, in eV), and log10 of the rate constant per second at 200, 300 and 400 °C. All are for the bare face, and count from reactants that lie apart, so crowding changes them. A rate is the constant times each reactant's coverage, and a landing's is for one site at its dose's pressure. The bonds and the prefactor are rev-vdW-DF2's, and the prefactor goes with the electronic barrier at 300 °C. The lists of fastest steps rank only scissions, chosen transfers and desorption, and not additions or most other reverse steps, which may be faster.", "cycle": {"simulation": "rev-vdW-DF2's at 250 °C", "outcome": "self-limited growth, off the film's composition; a dose converts or removes nearly all of the main solid within reach, so the amounts may depend on that assumed depth", "its last cycle's balance for each Mo atom, to two figures, without traces but with side reactions, which an endless supply of gas can make huge": "2.6 MoF6(g) + 4.3 SiH4(g) → MoSi2(s) + 1.6 MoF5(g) + 1.2 SiF4(g) + 0.41 SiHF3(g) + 0.7 SiF2(g) + 8.5 H2(g)", "route": "One closed route along that cycle's net flows, for one unit of MoSi2. Others run beside it, so its net reaction needn't be the balance.", "net": {"reaction": "MoF6(g) + 7/2 SiH4(g) → MoSi2(s) + 3/2 SiF4(g) + 7 H2(g)", "electronic energy, and free energy at 200, 300 and 400 °C with each gas at 1 bar, in eV": {"rev-vdW-DF2": [-8.1, -10.16, -10.55, -10.95], "r²SCAN+rVV10": [-8.6, -10.66, -11.05, -11.45], "optB88-vdW": [-7.54, -9.59, -9.98, -10.39], "RPBE": [-7.21, -9.26, -9.65, -10.06]}, "agreement": "The functionals agree on the sign at 300 °C, where they differ by up to 1.40 eV, or 14% of its mean size.", "by_other_methods": {"about": "Enthalpy at 298 K, partly from measurement. The gases and the solid's free atoms are in each method, in Gaussians, with rev-vdW-DF2's vibrations. The atoms condense by their elements' measured enthalpies of sublimation (CRC Handbook, 2000), and a compound forms from its elements in rev-vdW-DF2. It has no spin–orbit coupling, whose lowering of a heavy atom would put deposition further downhill. No rate or simulation uses it. Against the tabulated enthalpies of 12 reductions of gaseous halides and oxides by H₂, the mean absolute error was 0.46 eV (20% of the mean size) in ωB97M-V, 0.55 (23%) in ωB97M(2) and 0.35 (15%) in CCSD(T). So ωB97M-V missed our pass mark (0.5 eV and 15%). On the 26 reactions by which the slabs' methods were checked, the mean absolute error was 0.72 eV (21% of the mean size) in ωB97M-V, 0.85 (25%) in ωB97M(2) and 0.32 (9.4%) in CCSD(T). On the 3 that burn ligands, the mean absolute error was 1.68 eV (2.7% of the mean size) in ωB97M-V, 1.68 (2.7%) in ωB97M(2) and 0.32 (2.1%) in CCSD(T) (on the 1 that gave a value). No scored case had Rh or Ir.", "enthalpy_at_25_°C_eV": {"CCSD(T)": -11.29, "ωB97M-V": -10.39, "ωB97M(2)": -10.0}}}, "doses": [{"dose": "MoF6", "sum": "MoF6(g) + 3/2 Si* → Mo(s) + 3/2 SiF4(g)", "steps": [{"step": "MoF6(g) → MoF6*", "rev-vdW-DF2": [-1.98, 0.0, 3.7, 3.7, 3.7], "r²SCAN+rVV10": [-2.59, 0.0, 3.7, 3.7, 3.7], "optB88-vdW": [-2.22, 0.0, 3.7, 3.7, 3.7], "RPBE": [-1.26, 0.0, 3.7, 3.7, 3.7]}, {"step": "MoF6* → MoF5* + F*", "rev-vdW-DF2": [-1.3, 0.56, 5.3, 6.4, 7.1], "r²SCAN+rVV10": [-1.1, 0.92, 1.5, 3.2, 4.4], "optB88-vdW": [-1.13, 0.66, 4.2, 5.5, 6.3], "RPBE": [-0.77, 1.03, 0.3, 2.2, 3.6], "bonds_at_the_saddle": "Mo–F 2.58 Å", "log10_prefactor": 11.3}, {"step": "MoF5* → MoF4* + F*", "note": "In DFT further bonds parted beyond its top.", "rev-vdW-DF2": [-0.73, 0.21, 11.0, 11.4, 11.7], "r²SCAN+rVV10": [-0.6, 0.23, 10.7, 11.2, 11.5], "optB88-vdW": [-0.73, 0.21, 10.9, 11.3, 11.6], "RPBE": [-0.98, 0.12, 12.0, 12.2, 12.3], "bonds_at_the_saddle": "Mo–F 2.96 Å", "log10_prefactor": 13.2}, {"step": "MoF4* → MoF3* + F*", "rev-vdW-DF2": [-0.45, 0.13, 11.2, 11.4, 11.6], "r²SCAN+rVV10": [-0.43, 0.14, 11.1, 11.3, 11.5], "optB88-vdW": [-0.45, 0.13, 11.2, 11.4, 11.6], "RPBE": [-0.55, 0.16, 10.8, 11.1, 11.3], "bonds_at_the_saddle": "Mo–F 3.04 Å", "log10_prefactor": 12.6}, {"step": "MoF3* → MoF2* + F*", "note": "In DFT further bonds parted beyond its top.", "rev-vdW-DF2": [-0.08, 0.08, 12.7, 12.9, 13.0], "r²SCAN+rVV10": [0.05, 0.09, 12.6, 12.8, 12.9], "optB88-vdW": [-0.08, 0.1, 12.5, 12.7, 12.8], "RPBE": [-0.26, 0.0, 13.0, 13.1, 13.1], "bonds_at_the_saddle": "Mo–F 2.54 Å", "log10_prefactor": 13.6}, {"step": "MoF2* → MoF* + F*", "rev-vdW-DF2": [-0.5, 0.07, 11.7, 11.8, 11.9], "r²SCAN+rVV10": [-0.52, 0.09, 11.5, 11.6, 11.7], "optB88-vdW": [-0.49, 0.08, 11.6, 11.8, 11.9], "RPBE": [-0.54, 0.09, 11.5, 11.6, 11.8], "bonds_at_the_saddle": "Mo–F 1.99 Å", "log10_prefactor": 12.4}, {"step": "MoF* → Mo* + F*", "rev-vdW-DF2": [0.46, 1.07, 0.5, 2.5, 3.9], "r²SCAN+rVV10": [0.5, 1.11, 0.0, 2.1, 3.6], "optB88-vdW": [0.44, 1.01, 1.1, 3.0, 4.3], "RPBE": [0.49, 1.1, 0.2, 2.3, 3.7], "bonds_at_the_saddle": "Mo–F 4.24 Å", "log10_prefactor": 11.9}, {"step": "Si* + F* → SiF*", "times": "3/2", "rev-vdW-DF2": [0.08, 0.58, 6.3, 7.4, 8.2], "r²SCAN+rVV10": [0.03, 0.66, 5.4, 6.7, 7.5], "optB88-vdW": [0.04, 0.57, 6.4, 7.5, 8.2], "RPBE": [0.02, 0.62, 5.8, 7.0, 7.8], "bonds_at_the_saddle": "F–Si 1.85 Å", "log10_prefactor": 12.5}, {"step": "SiF* + F* → SiF2*", "times": "3/2", "rev-vdW-DF2": [-0.15, 0.45, 7.6, 8.4, 9.0], "r²SCAN+rVV10": [-0.18, 0.47, 7.3, 8.2, 8.8], "optB88-vdW": [-0.2, 0.46, 7.5, 8.3, 8.9], "RPBE": [-0.13, 0.52, 6.8, 7.8, 8.4], "bonds_at_the_saddle": "F–Si 1.85 Å", "log10_prefactor": 12.3}, {"step": "SiF2* + F* → SiF3*", "times": "3/2", "rev-vdW-DF2": [-0.35, 0.08, 11.5, 11.7, 11.8], "r²SCAN+rVV10": [-0.41, 0.11, 11.2, 11.4, 11.6], "optB88-vdW": [-0.4, 0.08, 11.5, 11.6, 11.7], "RPBE": [-0.32, 0.17, 10.6, 10.9, 11.1], "bonds_at_the_saddle": "Si–F 2.72 Å", "log10_prefactor": 12.4}, {"step": "SiF3* + F* → SiF4*", "times": "3/2", "rev-vdW-DF2": [0.43, 1.08, 0.5, 2.5, 3.9], "r²SCAN+rVV10": [0.26, 1.06, 0.8, 2.7, 4.1], "optB88-vdW": [0.44, 1.1, 0.4, 2.4, 3.8], "RPBE": [0.26, 1.31, -1.9, 0.5, 2.2], "bonds_at_the_saddle": "Si–F 2.03 Å", "log10_prefactor": 12.0}, {"step": "SiF4* → SiF4(g)", "times": "3/2", "rev-vdW-DF2": [0.21, 0.21, 13.0, 13.1, 13.1], "r²SCAN+rVV10": [0.28, 0.28, 12.4, 12.7, 12.9], "optB88-vdW": [0.29, 0.29, 12.2, 12.6, 12.8], "RPBE": [-0.1, 0.0, 13.0, 13.1, 13.1], "log10_prefactor": 15.0}, {"step": "Mo* → Mo(s)", "reaction_energy_eV": {"rev-vdW-DF2": -1.19, "r²SCAN+rVV10": -1.27, "optB88-vdW": -1.19, "RPBE": -1.09}}]}, {"dose": "SiH4", "sum": "Mo(s) + 7/2 SiH4(g) → MoSi2(s) + 7 H2(g) + 3/2 Si*", "steps": [{"step": "SiH4(g) → SiH4*", "times": "7/2", "rev-vdW-DF2": [-1.39, 0.0, 5.2, 5.1, 5.1], "r²SCAN+rVV10": [-1.52, 0.0, 5.2, 5.1, 5.1], "optB88-vdW": [-1.25, 0.0, 5.2, 5.1, 5.1], "RPBE": [-0.84, 0.0, 5.2, 5.1, 5.1]}, {"step": "SiH4* → SiH3* + H*", "times": "7/2", "rev-vdW-DF2": [0.13, 0.2, 11.7, 12.0, 12.2], "r²SCAN+rVV10": [0.06, 0.23, 11.3, 11.7, 12.0], "optB88-vdW": [0.25, 0.25, 10.9, 11.4, 11.7], "RPBE": [0.23, 0.23, 11.1, 11.5, 11.9], "bonds_at_the_saddle": "Si–H 2.41 Å", "log10_prefactor": 13.8}, {"step": "SiH3* → SiH2* + H*", "times": "7/2", "rev-vdW-DF2": [0.09, 0.1, 11.9, 12.1, 12.3], "r²SCAN+rVV10": [0.13, 0.13, 11.4, 11.7, 12.0], "optB88-vdW": [0.1, 0.1, 11.8, 12.0, 12.2], "RPBE": [0.14, 0.14, 11.3, 11.6, 11.9], "bonds_at_the_saddle": "Si–H 2.32 Å", "log10_prefactor": 13.0}, {"step": "SiH2* → SiH* + H*", "times": "7/2", "rev-vdW-DF2": [0.23, 0.23, 10.7, 11.2, 11.5], "r²SCAN+rVV10": [0.19, 0.19, 11.1, 11.5, 11.8], "optB88-vdW": [0.29, 0.29, 10.1, 10.6, 11.1], "RPBE": [0.28, 0.28, 10.1, 10.7, 11.1], "bonds_at_the_saddle": "Si–H 2.43 Å", "log10_prefactor": 13.2}, {"step": "SiH* → Si* + H*", "times": "7/2", "rev-vdW-DF2": [0.02, 0.29, 10.3, 10.8, 11.1], "r²SCAN+rVV10": [0.04, 0.39, 9.2, 9.9, 10.3], "optB88-vdW": [0.14, 0.35, 9.6, 10.2, 10.6], "RPBE": [0.16, 0.37, 9.5, 10.1, 10.5], "bonds_at_the_saddle": "Si–H 1.86 Å", "log10_prefactor": 13.3}, {"step": "3 Mo(s) + Si* → Mo3Si(s)", "times": "1/3", "reaction_energy_eV": {"rev-vdW-DF2": -0.87, "r²SCAN+rVV10": -1.03, "optB88-vdW": -0.8, "RPBE": -0.95}}, {"step": "5/4 Mo3Si(s) + Si* → 3/4 Mo5Si3(s)", "times": "4/15", "reaction_energy_eV": {"rev-vdW-DF2": -0.36, "r²SCAN+rVV10": -0.43, "optB88-vdW": -0.37, "RPBE": -0.46}}, {"step": "1/7 Mo5Si3(s) + Si* → 5/7 MoSi2(s)", "times": "7/5", "reaction_energy_eV": {"rev-vdW-DF2": -0.2, "r²SCAN+rVV10": -0.25, "optB88-vdW": -0.17, "RPBE": -0.26}}, {"step": "2 H* → H2*", "times": "7", "rev-vdW-DF2": [-0.2, 0.04, 13.0, 13.1, 13.1], "r²SCAN+rVV10": [-0.16, 0.1, 13.0, 13.1, 13.1], "optB88-vdW": [-0.27, 0.0, 13.0, 13.1, 13.1], "RPBE": [-0.3, 0.0, 13.0, 13.1, 13.1], "bonds_at_the_saddle": "H–H 1.39 Å", "log10_prefactor": 13.4}, {"step": "H2* → H2(g)", "times": "7", "rev-vdW-DF2": [0.38, 0.38, 11.6, 12.2, 12.5], "r²SCAN+rVV10": [0.45, 0.45, 10.9, 11.5, 12.0], "optB88-vdW": [0.32, 0.32, 12.2, 12.6, 12.9], "RPBE": [0.16, 0.16, 13.0, 13.1, 13.1], "log10_prefactor": 15.5}]}]}, "competing_reactions": {"fastest_steps_of_each_reactant_and_ligand": {"MoF6*": [{"step": "MoF6* + SiH3* → MoF5* + SiH3F*", "note": "Its top is the highest of several saddles. In DFT further bonds parted beyond its top.", "rev-vdW-DF2": [-1.59, 0.51, 5.7, 6.7, 7.4], "r²SCAN+rVV10": [-1.41, 0.58, 5.0, 6.1, 6.9], "optB88-vdW": [-1.45, 0.54, 5.4, 6.4, 7.2], "RPBE": [-1.05, 1.07, -0.2, 1.8, 3.2], "bonds_at_the_saddle": "Mo–F 2.04 Å, F–Si 2.13 Å", "log10_prefactor": 11.2}, {"step": "MoF6* → MoF5* + F*", "values": "as above"}, {"step": "MoF6* + Si* → MoF5* + SiF*", "rev-vdW-DF2": [-1.22, 0.73, 4.2, 5.5, 6.5], "r²SCAN+rVV10": [-1.07, 0.99, 1.4, 3.3, 4.6], "optB88-vdW": [-1.09, 0.78, 3.7, 5.2, 6.2], "RPBE": [-0.75, 1.11, 0.2, 2.2, 3.7], "bonds_at_the_saddle": "Mo–F 2.15 Å, F–Si 2.27 Å", "log10_prefactor": 12.0}, {"step": "MoF6* → MoF6(g)", "rev-vdW-DF2": [1.98, 1.98, -5.2, -1.6, 0.8], "r²SCAN+rVV10": [2.59, 2.59, -11.7, -7.0, -3.8], "optB88-vdW": [2.22, 2.22, -7.8, -3.8, -1.0], "RPBE": [1.26, 1.26, 2.5, 4.7, 6.2], "log10_prefactor": 15.7}], "SiH4*": [{"step": "SiH4* → SiH3* + H*", "values": "as above"}, {"step": "SiH4* → SiH4(g)", "rev-vdW-DF2": [1.39, 1.39, 2.0, 4.5, 6.2], "r²SCAN+rVV10": [1.52, 1.52, 0.7, 3.4, 5.3], "optB88-vdW": [1.25, 1.25, 3.5, 5.7, 7.3], "RPBE": [0.84, 0.84, 8.0, 9.4, 10.4], "log10_prefactor": 16.8}, {"step": "SiH4* + F* → SiH3* + HF*", "rev-vdW-DF2": [1.17, 1.66, -3.7, -0.7, 1.4], "r²SCAN+rVV10": [1.15, 1.83, -5.5, -2.2, 0.1], "optB88-vdW": [1.3, 1.72, -4.4, -1.3, 0.9], "RPBE": [1.16, 1.66, -3.6, -0.7, 1.4], "bonds_at_the_saddle": "Si–H 2.21 Å, H–F 1.13 Å", "log10_prefactor": 13.9}]}, "the_precursor_alone": {"about": "One dose and purge of the precursor on the clean face at 400 °C, in rev-vdW-DF2's simulation.", "gases_given_off_less_taken_up_per_nm2": {"MoF6(g)": -9.8, "MoF5(g)": 5.2, "SiF4(g)": 3.8, "MoF4(g)": 0.13}, "left_on_each_nm2": {"F*": 18}, "one_of_its_routes": "MoF6(g) → MoF5(g) + F*", "steps": [{"step": "MoF6(g) → MoF6*", "values": "as above"}, {"step": "MoF6* → MoF5* + F*", "values": "as above"}, {"step": "MoF5* → MoF5(g)", "rev-vdW-DF2": [2.89, 2.89, -10.7, -5.5, -1.9], "r²SCAN+rVV10": [3.13, 3.13, -13.2, -7.6, -3.7], "optB88-vdW": [2.91, 2.91, -11.0, -5.7, -2.1], "RPBE": [1.48, 1.48, 4.3, 6.9, 8.6], "log10_prefactor": 19.9}]}, "by_thermodynamics": {"about": "Each reactant's most favourable overall reaction by itself or with the film, whatever its rate, among the calculated solids and this network's gases, by rev-vdW-DF2's free energy at 300 °C.", "MoF6": {"reaction": "3/2 Mo3Si(s) + MoF6(g) → 11/2 Mo(s) + 3/2 SiF4(g)", "electronic energy, and free energy at 200, 300 and 400 °C with each gas at 1 bar, in eV": {"rev-vdW-DF2": [-4.13, -4.45, -4.52, -4.59], "r²SCAN+rVV10": [-4.44, -4.76, -4.83, -4.9], "optB88-vdW": [-4.38, -4.7, -4.77, -4.84], "RPBE": [-3.94, -4.26, -4.34, -4.4]}, "agreement": "The functionals agree on the sign at 300 °C, where they differ by up to 0.49 eV, or 11% of its mean size."}, "SiH4": {"reaction": "5/4 Mo3Si(s) + SiH4(g) → 3/4 Mo5Si3(s) + 2 H2(g)", "electronic energy, and free energy at 200, 300 and 400 °C with each gas at 1 bar, in eV": {"rev-vdW-DF2": [-0.94, -1.47, -1.57, -1.67], "r²SCAN+rVV10": [-0.94, -1.47, -1.57, -1.67], "optB88-vdW": [-0.76, -1.29, -1.38, -1.49], "RPBE": [-0.76, -1.28, -1.38, -1.49]}, "agreement": "The functionals agree on the sign at 300 °C, where they differ by up to 0.19 eV, or 13% of its mean size."}}, "decomposition_in_the_gas": {"method": "Single points in Gaussian bases in our DFT code, on PBE0-D3(BJ) structures, for the single steps that a search with the learned potential OrbMol-v2 found likeliest. Saddles have transition-state theory's rates, and bonds that break without one a ceiling, from rejoining at every collision. The rates are for 10 Pa of the vapour in 100 Pa of N2, and are forward ones alone, so less is lost where the products rejoin. Surfaces, chains and routes of several steps aren't counted, and can be far faster. Against 5 measured rates of silanes' and aluminium alkyls' eliminations at high pressure, the rates were off by a mean factor of 18.1 in ωB97M-V, 19.8 in PBE0-D3(BJ) and 86.0 in r²SCAN-D4. As free-energy barriers, in ωB97M-V, 8 differences between them of over 0.2 eV (0.68 on average) were 29% off, and 100% had the right sign. So ωB97M-V missed our pass mark (tenfold, with differences under 50% off and 85% right in sign). No transition metal's rate was checked, nor the slowing at low pressure. These rates aren't in the simulation.", "MoF6": {"fastest_at_400_°C": "MoF6 → MoF5 + F", "log10 of a ceiling on the calculated channels' forward rate per second at 200, 300 and 400 °C": {"ωB97M-V": [-19.4, -12.8, -8.2], "PBE0-D3(BJ)": [-20.0, -13.2, -8.6], "r²SCAN-D4": [-26.0, -18.2, -12.8], "ωB97M(2)": [-21.4, -14.5, -9.6], "CCSD(T)": [-19.9, -13.2, -8.6]}}, "SiH4": {"fastest_at_400_°C": "SiH4 → SiH2 + H2", "doubts": ["This molecule is one of the check's. At 837 °C and high pressure, ωB97M-V's rate for single molecules is 7.4 times too slow."], "log10 of the calculated channels' forward rate per second at 200, 300 and 400 °C": {"ωB97M-V": [-13.9, -9.4, -6.3], "PBE0-D3(BJ)": [-14.8, -10.2, -6.9], "r²SCAN-D4": [-15.2, -10.5, -7.2], "ωB97M(2)": [-14.9, -10.2, -7.0], "CCSD(T)": [-14.4, -9.8, -6.7]}}}}, "simulated_growth": {"about": "Simulated every 25 °C. Growth is the metal's atoms a nm² in the last cycle, and counts from 0.15. It's unlimited, as in chemical vapour deposition, if it's over 30 or if a dose of the precursor by itself still deposits over a quarter as much after 200 to 1,900 s of it, on the shared steps, which lack any traps or routes that this cycle's add. That deposit may then still be changing, by tenfold or more. What one reactant deposits otherwise is named at about that share, and etching is a net loss of the metal. Such rates assume an endless supply of gas. Self-limited growth needn't be saturated, since the cycle may clear the residues that stop a reactant by itself. A window is where growth is self-limited, the metal's share of the deposit is within 9 at.% of the film's, the precursor doesn't go on depositing with its residues, and no foreign solid is named. One is named only if it's favoured at the end of every dose (in unlimited growth, of the precursor's), among the elements and the incomplete set of compounds, nearly all binary, that were calculated. The face also has to hold over one atom a nm² of each of its foreign elements, even if only in whole ligands, so a solid may be favoured within a window too. Of several, the one that gains most for each of its atoms is named, though another may be more stable. Where the cycles swing, and no solid passes that test in all of them, one that passes it in over half of them is named. All four functionals put every checked deposition from a halide, a carbonyl or RuO4 too far uphill, by about half of its enthalpy's mean size, so a lack of growth, or etching, may be false even where they agree.", "doubt": "MoF4 leaves as fast as its vapour pressure in the model allows at 225 °C in r²SCAN+rVV10. That rate is an upper bound, and the pressure can be several powers of ten off, so any etching, onset or end of growth there is unsure. In rev-vdW-DF2 at 175 to 400 °C a dose converts or removes nearly all of the main solid in the one layer within reach, so with a deeper reach it might go on. Near or below the simulated amounts of F*, DFT's layers rebuild the face or react, so their saturation is unsure, and a real face may go on reacting.", "rev-vdW-DF2": {"outcomes": {"50 to 75 °C": "no growth of Mo3Si", "100 to 150 °C": "self-limited growth, off the film's composition", "175 to 525 °C": "self-limited growth, off the film's composition; a dose converts or removes nearly all of the main solid within reach, so the amounts may depend on that assumed depth", "550 to 650 °C": "etching; a dose converts or removes nearly all of the main solid within reach, so the amounts may depend on that assumed depth"}, "°C": [100, 150, 200, 250, 300, 350, 400], "Mo in a cycle": [0.33, 6.6, 15, 14, 15, 16, 17], "Si in a cycle": [0.66, 13, 30, 29, 30, 32, 34], "Mo from the precursor alone": [0, 0, 0, 0, 0, 0, 0], "at_75_°C_where_the_cycles_give_no_growth": {"left_on_each_nm2": {"Si*": 18, "MoF*": 5.3}, "most_limiting_step": "MoF* → Mo* + F*, in the dose and purge of SiH4. Its barrier on the bare face is 1.07 eV. Made ten times faster both ways, it raises the growth a few cycles later from 0.031 to 0.3, the most of 16 tried that pile up no residue. Over the last 20 of 200 more cycles the mean growth is 0.3 with that haste, and 0.031 without. It makes a bare adatom, which real growth may not need."}}, "r²SCAN+rVV10": {"outcomes": {"50 to 100 °C": "no growth of Mo3Si", "125 to 175 °C": "self-limited growth, off the film's composition", "200 to 650 °C": "self-limited growth, off the film's composition; a dose converts or removes nearly all of the main solid within reach, so the amounts may depend on that assumed depth"}, "°C": [100, 150, 200, 250, 300, 350, 400], "Mo in a cycle": [0.081, 3.5, 16, 13, 13, 14, 16], "Si in a cycle": [0.16, 6.9, 31, 25, 26, 29, 33], "Mo from the precursor alone": [0, 0, 0, 0, 0, 0, 0], "at_100_°C_where_the_cycles_give_no_growth": {"left_on_each_nm2": {"Si*": 18, "MoF*": 5.2}, "most_limiting_step": "MoF* → Mo* + F*, in the dose and purge of SiH4. Its barrier on the bare face is 1.11 eV. Made ten times faster both ways, it raises the growth a few cycles later from 0.081 to 0.71, the most of 20 tried that pile up no residue. Over the last 20 of 200 more cycles the mean growth is 0.71 with that haste, and 0.081 without. It makes a bare adatom, which real growth may not need."}}, "optB88-vdW": {"outcomes": {"50 °C": "no growth of Mo3Si", "75 to 125 °C": "self-limited growth, off the film's composition", "150 to 550 °C": "self-limited growth, off the film's composition; a dose converts or removes nearly all of the main solid within reach, so the amounts may depend on that assumed depth", "575 to 650 °C": "etching; a dose converts or removes nearly all of the main solid within reach, so the amounts may depend on that assumed depth"}, "°C": [100, 150, 200, 250, 300, 350, 400], "Mo in a cycle": [1.7, 13, 13, 14, 15, 16, 17], "Si in a cycle": [3.4, 25, 26, 28, 30, 33, 34], "Mo from the precursor alone": [0, 0, 0, 0, 0, 0, 0], "at_50_°C_where_the_cycles_give_no_growth": {"left_on_each_nm2": {"Si*": 16, "MoF*": 5.3}, "most_limiting_step": "MoF* → Mo* + F*, in the dose and purge of SiH4. Its barrier on the bare face is 1.01 eV. Made ten times faster both ways, it raises the growth a few cycles later from 0.015 to 0.15, the most of 19 tried that pile up no residue. Over the last 20 of 200 more cycles the mean growth is 0.15 with that haste, and 0.015 without. It makes a bare adatom, which real growth may not need."}}, "RPBE": {"outcomes": {"50 to 125 °C": "no growth of Mo3Si", "150 to 175 °C": "self-limited growth, off the film's composition", "200 to 650 °C": "self-limited growth, off the film's composition; a dose converts or removes nearly all of the main solid within reach, so the amounts may depend on that assumed depth"}, "°C": [100, 150, 200, 250, 300, 350, 400], "Mo in a cycle": [0.025, 0.78, 7.2, 8.4, 9.6, 8.8, 8.5], "Si in a cycle": [0.05, 1.6, 14, 17, 19, 18, 17], "Mo from the precursor alone": [0.0053, 0, 0, 0, 0, -0.005, -0.017], "at_125_°C_where_the_cycles_give_no_growth": {"left_on_each_nm2": {"Si*": 10, "MoF*": 0.56}, "most_limiting_step": "MoF6* → MoF5* + F*, in the dose and purge of MoF6. Its barrier on the bare face is 1.03 eV. Made ten times faster both ways, it raises the growth a few cycles later from 0.14 to 0.56, the most of 16 tried that pile up no residue. Over the last 20 of 200 more cycles the mean growth is 0.57 with that haste, and 0.14 without."}}, "rev-vdW-DF2, if every adsorbate crowds every other": {"50 to 75 °C": "no growth of Mo3Si", "100 to 150 °C": "self-limited growth, off the film's composition", "175 to 200 °C": "no growth of Mo3Si", "225 to 350 °C": "self-limited growth, off the film's composition; a dose converts or removes nearly all of the main solid within reach, so the amounts may depend on that assumed depth", "375 to 525 °C": "no growth of Mo3Si", "550 to 650 °C": "etching; a dose converts or removes nearly all of the main solid within reach, so the amounts may depend on that assumed depth"}, "rev-vdW-DF2, if a metal atom can join or leave the film with one halogen, as at a kink": {"50 to 375 °C": "self-limited growth, off the film's composition; a dose converts or removes nearly all of the main solid within reach, so the amounts may depend on that assumed depth", "400 to 650 °C": "etching; a dose converts or removes nearly all of the main solid within reach, so the amounts may depend on that assumed depth"}}, "one_simulated_cycle": {"about": "Cycle 3 of rev-vdW-DF2's simulation at 250 °C, on each nm². Only the largest amounts are given.", "doses": [{"dose": "MoF6", "gases_given_off_less_taken_up": {"MoF6(g)": -37, "MoF5(g)": 22, "SiF4(g)": 18, "SiF2(g)": 10, "MoF4(g)": 0.072}, "left_after_its_purge": {"F*": 18}, "change_in_solids": {"Mo(s)": 19, "MoSi2(s)": -5.0}}, {"dose": "SiH4", "gases_given_off_less_taken_up": {"H2(g)": 120, "SiH4(g)": -62, "SiHF3(g)": 5.9, "SiF2(g)": 0.027, "SiF4(g)": 0.023}, "left_after_its_purge": {"Si*": 18}, "change_in_solids": {"MoSi2(s)": 19, "Mo(s)": -19}}]}, "simulated_window_up_to_400_°C": {"rev-vdW-DF2": "none", "r²SCAN+rVV10": "none", "optB88-vdW": "none", "RPBE": "none", "agreement": "No functional has one.", "rev-vdW-DF2, if every adsorbate crowds every other": "none", "rev-vdW-DF2, if a metal atom can join or leave the film with one halogen, as at a kink": "none", "self-limited growth, without the window's other conditions": {"rev-vdW-DF2": "100 to 400 °C", "r²SCAN+rVV10": "125 to 400 °C", "optB88-vdW": "75 to 400 °C", "RPBE": "150 to 400 °C"}}}